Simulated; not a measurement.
{"what": "Modifying a surface, as before an etch: O replaced by 2 F, on fluorinated MgO(111), with 13.1 bridging F per nm²", "coverage": "4 exchanges in the cell, which is 4.4 per nm², or 1/3 for each (1×1) cell of the unreconstructed face", "series": "The coverage changes, through 1, 2, 3, 4 and 6 in the cell.", "method": "Plane-wave PAW DFT in our DFT code, with a smooth cutoff centred on 570 eV, a Γ-centred 2×2 mesh, a dipole correction, and Gaussian smearing of 0.02 eV, extrapolated to zero. Slabs and gases were relaxed in r²SCAN+rVV10. RPBE, rev-vdW-DF2 and HSE06 are single points on the r²SCAN+rVV10 structures and lattice, and of those only rev-vdW-DF2 has dispersion. The cell keeps the untreated lattice, so a modified layer can be strained. Energies have no zero-point, thermal or spin–orbit terms, and none is a barrier. Each slab's energy had a search for lower electronic states, spin-polarised ones included (a lighter one in HSE06). Each gas is the lowest of a few shapes, in each functional's own lowest spin, which needn't be the measured ground state.", "starting_surface": "Mg₃₆F₂₄O₂₄, over 91.5 Å². The slab was cut from the bulk crystal, with 3 layers of Mg, of which the lowest is held. Its outer plane is of F. Its back has the same ending, which is held too.", "search": "Basin hopping with short anneals, on the learned potentials PET-MAD-XS and PET-MAD-S (1.6), which have no spin, tried 10,610 structures, with the added atoms on the surface, in its bonds and beneath it. From the lowest, 200 more were tried on another learned potential. The surface's own atoms could move, but none was added or lost beyond the exchange, which fixes only the net composition. A structure didn't count if a molecule had come off, if two like added atoms had bonded, if one lay among the held atoms, or if it stood over 6 Å above the starting top. DFT calculated 17 of them and relaxed 2, with PET-MAD-S choosing the optimiser's steps. The lowest in this cell needn't be the real surface's form, nor one that it can reach.", "known_errors": "This surface's values haven't been checked against measurements. On elemental metals, r²SCAN+rVV10 overbound 14 measured adatoms by a mean 12% of their bonds (0.41 eV), and RPBE erred by 5%. Against nine measured enthalpies of reactions among main-group gases, the bare electronic energies were off by a mean 2% (0.16 eV) in r²SCAN+rVV10, 8% in RPBE, 5% in rev-vdW-DF2 and 2% in HSE06. Against four of tungsten's fluorides, which also lack spin–orbit coupling, r²SCAN+rVV10 overbound by a mean 7% (0.9 eV). Removal energies haven't been checked against measurements, and aren't etch rates. They can jump by several eV between coverages, with how well the hole heals. Of about 1,600 whose remaining atoms another calculation also reached, a fifth were over 10% lower with the rest in its lowest known form. RPBE's removal energies can be far below the others'. In one test each on Si, TiN and HfO₂, relaxing the slabs in RPBE at its own volume raised them by 1, 5 and 19% (up to 0.65 eV), which closed under a fifth of that difference. A second search, twice as hard and from another seed, ended over 0.05 eV a cell above or below the first in 3 of 78 plain overlayers, and in 33 of 76 rebuilt layers. Those 33 differed by a median 3% of the mean reaction energy (0.04 eV), and four by over 10%. On the same structures and one k-point, VASP differed from our DFT code by a mean 0.7% in both 173 reaction energies (0.01 eV) and 100 removal energies (0.03 eV). Lower structures can still have been missed. A rebuilt layer's shift of levels depends on the structure that its search ended in, which all the methods share. In 76 such layers a second search moved it by a mean 22% (0.24 eV) in r²SCAN+rVV10, and by up to 2 eV, with a change of sign. It moved 78 plain overlayers' shifts by a mean 4%, and seven of those by 0.05 to 0.5 eV.", "lowest_structure_in_r²SCAN+rVV10": "Back bonds broken in the cell, besides those of the atoms that were exchanged: 4. Added atoms that lie beneath a neighbour: 4. Atoms other than H, N, O, S and halogens that lie over 1.2 Å from the starting places that they best match: 4 Mg (up to 2.2 Å; 4 lifted by over 1.5 Å, and at most 2.2).", "reaction_energies_eV (negative is downhill)": [{"reaction": "O(surface) + 2 HF(g) → 2 F(surface) + H₂O(g)", "mean_from_the_starting_surface": {"r²SCAN+rVV10": -1.58, "RPBE": -1.65, "rev-vdW-DF2": -1.55, "HSE06": -1.53}, "methods_on_its_sign": "they agree", "mean_from_3_to_4_in_the_cell": {"r²SCAN+rVV10": -2.13, "RPBE": -2.44, "rev-vdW-DF2": -2.17, "HSE06": -2.19}}, {"reaction": "O(surface) + F₂(g) → 2 F(surface) + 1/2 O₂(g)", "mean_from_the_starting_surface": {"r²SCAN+rVV10": -4.72, "RPBE": -4.69, "rev-vdW-DF2": -4.54, "HSE06": -4.73}, "methods_on_its_sign": "they agree"}], "taking_off_an_atom": {"about": "The energy to take one atom of the surface into the gas, alone or with ligands from within 5 Å. PET-MAD-S ranked up to 12 unlike atoms that have enough within that reach, mostly with only their own and the nearest others, and DFT relaxed what the easiest of those left behind. That had no further search, so each value is an upper bound on its reaction's energy in this cell. A lone atom was taken from a modified site. Bonds and moves are net changes, since a like atom can drop into the hole. Only these products were tried.", "from_this_surface": [{"leaves_as": "MgF₂(g)", "its_unpaired_electrons_in_r²SCAN+rVV10": 0, "energy_eV": {"r²SCAN+rVV10": 4.76, "RPBE": 3.52, "rev-vdW-DF2": 4.21, "HSE06": 4.17}, "methods_on_the_sign": "they agree", "bonds_cut": {"Mg–F": 5}, "its_ligands": "It had 2 of its 2 ligands already.", "atoms_tried": 6, "largest_move_of_the_rest_Å": 0.37}]}, "the_modified_layer": {"about": "All in r²SCAN+rVV10, as means over each group. For the surface's own atoms, two numbers are the values before and after the modification. Bonds are judged by distance. A back bond joins two of the starting surface's atoms, other than H and terminal groups, and counts as broken once it's 25% longer or another atom has gone into it. ICOHP (more negative for a stronger covalent bond, and not a bond energy) and the bond order ICOBI come from our DFT code's own, still provisional projection, and compare only between bonds of the same elements. Bader's charges are left out where their basins are in doubt. Löwdin's depend on the projection, and show only trends.", "added_atoms": [{"atoms": "4 F, bonded to 4 Mg, with at least one of those over 0.6 Å above it", "height_over_those_Å": 0.46, "Bader_charge_e": -0.93, "Löwdin_charge_e": -0.76, "F–Mg": {"length_Å": 2.07, "range_Å": [2.02, 2.11], "ICOHP_eV": -1.04, "ICOBI": 0.08}}, {"atoms": "4 F, bonded to 2 Mg", "height_over_those_Å": 1.03, "Bader_charge_e": -0.89, "Löwdin_charge_e": -0.8, "F–Mg": {"length_Å": 1.883, "ICOHP_eV": -1.51, "ICOBI": 0.14}}], "lowest_and_highest_added_atom_over_the_starting_top_Å": [-2.33, 2.31], "mean_distance_to_the_nearest_like_added_atom_Å": {"F": 2.94}, "the_surface's_atoms": [{"atoms": "8 Mg, bonded to 1 F of the added atoms", "rise_Å": 0.04, "Bader_charge_e": [1.75, 1.76], "change_of_Löwdin_charge_e": 0.01, "back_bonds_an_atom": {"before": 6.0, "kept": 5.0, "lost_in_the_exchange": 1.0}, "kept_back_bonds": {"to": "F, O", "length_Å": [2.058, 2.062], "ICOHP_eV": [-1.35, -1.36], "ICOBI": [0.129, 0.134]}}, {"atoms": "4 Mg, bonded to 2 F of the added atoms", "rise_Å": -0.04, "Bader_charge_e": [1.74, 1.75], "change_of_Löwdin_charge_e": 0.03, "back_bonds_an_atom": {"before": 6.0, "kept": 4.0, "lost_in_the_exchange": 2.0}, "kept_back_bonds": {"to": "O", "length_Å": [2.098, 2.06], "ICOHP_eV": [-1.39, -1.49], "ICOBI": [0.141, 0.153]}}, {"atoms": "4 lifted Mg, bonded to 2 F of the added atoms", "rise_Å": 2.15, "Bader_charge_e": [1.76, 1.79], "change_of_Löwdin_charge_e": 0.08, "back_bonds_an_atom": {"before": 6.0, "kept": 3.0, "broken": 1.0, "lost_in_the_exchange": 2.0}, "kept_back_bonds": {"to": "F", "length_Å": [1.964, 2.014], "ICOHP_eV": [-1.32, -1.14], "ICOBI": [0.106, 0.099]}}], "broken_back_bonds_in_the_cell": 4}, "levels_eV": {"about": "The edges are the highest filled and lowest empty levels on the mesh, from the vacuum over the top face. The whole slab's are often states of its untreated back, so the upper half's take only levels with a third or more of their weight above about the starting slab's middle, and can jump by 1 eV or more as a level crosses that share. They are a thin slab's, which may be surface states, and aren't the bulk's ionisation energy or electron affinity.", "edges": {"r²SCAN+rVV10": {"before": {"whole_slab": [-8.13, -1.89], "upper_half": [-8.13, -1.89]}, "after": {"whole_slab": [-8.17, -2.44], "upper_half": [-8.17, -2.44]}}, "HSE06": {"before": {"whole_slab": [-8.96, -1.81], "upper_half": [-8.96, -1.81]}, "after": {"whole_slab": [-9.01, -2.29], "upper_half": [-9.01, -2.29]}}}, "rise_of_the_vacuum_level_over_the_held_atoms'_potential": {"r²SCAN+rVV10": 0.24, "RPBE": 0.24, "rev-vdW-DF2": 0.25, "HSE06": 0.22}}, "other_structures": {"others_that_r²SCAN+rVV10_relaxed_to_within_0.01_to_0.2_eV_a_cell": 0}, "structure": {"about": "Relaxed in r²SCAN+rVV10, in Cartesian Å, and without its 24 deepest atoms.", "cell": [[10.276, 0.0, 0.0], [-5.138, 8.899, 0.0], [0.0, 0.0, 26.0]], "added": ["F 7.22 4.50 11.09", "F 0.29 8.51 11.09", "F 7.59 1.50 10.92", "F -2.50 7.33 10.92", "F -2.61 7.51 6.45", "F 7.81 1.50 6.45", "F 5.10 0.12 6.45", "F -2.45 4.48 6.45"], "others": ["Mg -0.89 7.55 9.98", "Mg 6.98 3.01 9.98", "Mg -3.40 5.99 9.96", "Mg 6.88 0.05 9.96", "F 5.95 4.47 8.99", "F 0.89 7.39 8.99", "F 5.97 1.53 8.97", "F -1.66 5.94 8.97", "F 5.98 7.38 8.85", "F 3.40 8.87 8.85", "F 0.85 1.48 8.79", "F 3.42 5.92 8.78", "F 3.46 2.97 8.77", "F 0.84 4.49 8.77", "F -1.63 8.89 8.75", "F 8.51 3.04 8.75", "Mg -3.40 8.86 7.88", "Mg 9.37 1.49 7.88", "Mg 1.72 2.99 7.84", "Mg 4.39 1.53 7.83", "Mg -0.88 4.57 7.83", "Mg 1.66 6.04 7.78", "Mg 4.39 4.46 7.78", "Mg 4.25 7.37 7.76", "O 5.12 8.88 6.64", "O 2.57 1.43 6.62", "O -0.06 2.95 6.62", "O 2.54 4.41 6.59", "O 5.09 2.94 6.53", "O 0.00 5.88 6.53", "O 5.07 5.92 6.52", "O 2.58 7.35 6.52", "Mg 5.96 4.46 5.45", "Mg 0.88 7.39 5.45", "Mg 0.84 1.46 5.42", "Mg 3.41 2.97 5.40", "Mg 0.87 4.44 5.40", "Mg 3.41 8.81 5.39", "Mg 5.92 7.36 5.39", "Mg -1.65 5.99 5.38", "Mg 3.40 5.89 5.38", "Mg 6.00 1.57 5.38", "Mg -1.65 2.97 5.33", "Mg 3.39 0.07 5.33", "O 6.84 0.03 4.21", "O -3.40 5.94 4.21", "O -0.86 7.45 4.20", "O 6.88 2.98 4.20", "O 1.70 2.95 4.18", "O -3.44 8.89 4.18", "O 9.41 1.47 4.18", "O 4.28 1.49 4.16", "O -0.86 4.45 4.16", "O 4.28 4.44 4.15", "O 1.70 5.93 4.15", "O 4.28 7.42 4.14"]}, "run_times": ["r²SCAN+rVV10 relaxation of the starting surface in our DFT code, with other functionals' single points (84 atoms): 202 s on 16 vCPUs (AMD EPYC).", "r²SCAN+rVV10 relaxations of a gas in our DFT code, with other functionals' single points, 5 runs (2 to 3 atoms): 143 to 1,851 s each on 8 vCPUs (AMD EPYC, Intel Xeon).", "relaxations with the treatment undone, on the learned potential PET-MAD-S (1.6): 93 s on 16 vCPUs (Intel Xeon).", "HSE06 single points in our DFT code, from r²SCAN+rVV10's states (84 atoms): 457 s on 32 vCPUs (AMD EPYC).", "basin hopping on the learned potentials PET-MAD-XS and PET-MAD-S (1.6), 2 runs (88 atoms): 1,432 to 1,670 s each on 16 vCPUs (AMD EPYC).", "random changes to structures, with no calculation: 8 s on 4 vCPUs (AMD EPYC).", "relaxations with a learned potential, and not DFT (88 atoms): 22 s on one shared H100.", "r²SCAN+rVV10 relaxations of a coverage's candidates in our DFT code, with other functionals' single points (88 atoms): 999 s on 16 vCPUs (Intel Xeon).", "r²SCAN+rVV10 relaxations of the surfaces that products leave behind, in our DFT code, with other functionals' single points (85 atoms): 222 s on 16 vCPUs (AMD EPYC).", "HSE06 single points in our DFT code, from r²SCAN+rVV10's states (88 atoms): 38 s on one H100."]}